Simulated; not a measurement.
{"formula": "V5Ge3", "space_group": "P6_3/mcm", "property": "Raman spectrum", "method": {"name": "harmonic modes at Γ, from force constants by displacements in r²SCAN", "program": "The DFT code, with our own scripts for the modes and their symmetries", "known_error": "In our tests on 8 metals, half of 23 measured Raman lines were met within 2.1%, but three were 13 to 15% off."}, "notes": ["Only a few kinds of bond are examined in naming a mode's motion, so it may also stretch others.", "The lines' areas aren't calculated.", "The magnetic order has less symmetry than the atoms, and the modes are averaged over its domains, so any splitting that it causes is left out.", "Scattering by magnons is left out.", "The k-points can move a metal's low modes far: in our tests a denser mesh raised one by half in one metal, and made a large imaginary one real in another.", "The remaining notes are on the crystal's structure and ground state.", "A real form can lie above another if it is made at high pressure or temperature. DFT can also misrank two forms, as r²SCAN puts rutile above anatase, and hcp Co above bcc.", "r²SCAN can give a metal moments that are too large, or that the real one lacks, and can choose the wrong order."], "caution": "Some of these results are doubtful; see the notes after them.", "values": {"lines_allowed_by_symmetry": 10, "strongest_line_cm-1": null, "strongest_line_percent_of_area": null, "strongest_line_efficiency_1e-9_per_cm_per_sr": null, "total_efficiency_1e-9_per_cm_per_sr": null, "lines": [{"frequency_cm-1": 120, "symmetry": "E1g", "kinetic_energy_and_motion": "Ge 56%, V 44%"}, {"frequency_cm-1": 130, "symmetry": "A1g", "kinetic_energy_and_motion": "V 69%, Ge 31%"}, {"frequency_cm-1": 139, "symmetry": "E2g", "kinetic_energy_and_motion": "Ge 54%, V 46%"}, {"frequency_cm-1": 185, "symmetry": "E2g", "kinetic_energy_and_motion": "V 90%"}, {"frequency_cm-1": 209, "symmetry": "E2g", "kinetic_energy_and_motion": "Ge 58%, V 42%"}, {"frequency_cm-1": 216, "symmetry": "E1g", "kinetic_energy_and_motion": "V 74%, Ge 26%; stretches V–Ge"}, {"frequency_cm-1": 253, "symmetry": "A1g", "kinetic_energy_and_motion": "Ge 69%, V 31%; stretches V–Ge"}, {"frequency_cm-1": 291, "symmetry": "E2g", "kinetic_energy_and_motion": "V 58%, Ge 42%; stretches V–Ge"}, {"frequency_cm-1": 318, "symmetry": "E1g", "kinetic_energy_and_motion": "V 81%, Ge 19%; stretches V–Ge"}, {"frequency_cm-1": 319, "symmetry": "E2g", "kinetic_energy_and_motion": "V 64%, Ge 36%; stretches V–Ge"}], "optical_modes_by_where_symmetry_allows_them": {"Raman": "2A1g + 3E1g + 5E2g", "infrared": "2A2u + 4E1u", "neither Raman nor infrared": "3A2g + B1g + 3B1u + 2B2g + 2B2u + 3E2u"}}, "structure": {"cell": {"a": 7.296, "c": 4.973}, "sites": [["V", "4d", "1/3", "2/3", 0], ["V", "6g", 0.2503, 0, 0.25], ["Ge", "6g", 0.6103, 0, 0.25]], "relaxed_in": "r²SCAN", "starting_structure": "a calculated one from the Materials Project"}, "ground_state": {"method": "r²SCAN", "program": "dft", "energy_above_hull_meV_per_atom": 39, "magnetic_order": "ferrimagnetic"}, "notes_on_the_results": {"notes": ["In r²SCAN the crystal has no gap, so any laser would be in resonance.", "A separate calculation of its harmonic spectrum, by frozen waves, found no imaginary mode at its own wavevectors.", "The remaining notes are on the crystal's structure and ground state.", "The crystal lies 39 meV per atom above another structure of this formula, one from the Materials Project in space group I4/mcm.", "A non-collinear magnetic order, of which none was calculated, is likely to be lower.", "In its magnetic order, a distortion strains the crystal by up to 0.6% and shifts atoms by up to 0.03 Å, which is averaged out in the structure that is given."]}, "run_times": {"this_property": ["r²SCAN finite-difference Γ-point phonons with their ground state (16 atoms, 384 k-points, spin-polarised): 69 min on 16 vCPUs (AMD EPYC)."]}}